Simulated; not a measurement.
{"formula": "CsCu2AuS2", "space_group": "C2/m", "property": "refractive index and optical absorption", "method": {"name": "r²SCAN+rVV10 by independent particles, moved to HSE06's gap, without excitons, local fields, phonons or spin–orbit coupling", "program": "dft", "known_error": "In our tests on 54 crystals with direct gaps over 1.2 eV, it missed the refractive index measured below the gap by 3% on average, while Abbe numbers were about a quarter too high, and absorption near the edge was often only half the measured."}, "notes": ["If p, d or f levels of Au form a band edge, spin–orbit coupling mixes them, which can shrink the spread between polarisations.", "The onsets share the error of HSE06's gap. In our tests on 80 compounds of Cu or Ag, HSE06 missed the measured gap by 0.35 eV on average, and was usually too narrow.", "Coordinates of k are in the reciprocal axes of the conventional cell.", "The remaining notes are on the crystal's structure and ground state.", "r²SCAN+rVV10 puts Cu's and Ag's filled d levels too high, so such a compound's gap is typically 0.6 to 1.1 eV too narrow, and can close."], "caution": "Some of these results are doubtful; see the notes after them.", "structure": {"cell": {"a": 9.903, "b": 5.308, "c": 6.088, "beta": 89.97}, "sites": [["Cs", "2a", 0, 0, 0], ["Cu", "4f", 0.25, 0.25, 0.5], ["Au", "2d", 0, 0.5, 0.5], ["S", "4i", 0.3213, 0, 0.7539]], "relaxed_in": "r²SCAN+rVV10", "starting_structure": "a calculated one from the Open Quantum Materials Database"}, "values": {"refractive_index_at_long_wavelengths": 2.3, "electronic_permittivity": 5.28, "refractive_index_at_589_nm": 2.51, "refractive_index_at_589_nm_by_polarisation": {"at 7° from c": 2.18, "along b": 2.55, "nearly perpendicular to the bc plane": 2.75}, "birefringence_at_long_wavelengths": 0.377, "birefringence_at_589_nm": 0.572, "abbe_number": null, "onset_of_direct_absorption_at_1_per_μm_eV": 2.86, "onset_above_band_gap_eV": 0.55, "onset_of_direct_absorption_at_10_per_μm_eV": 2.99, "direct_absorption_at_589_nm_per_μm": 0, "efficiency_of_an_ideal_solar_cell_0.5_μm_thick_by_direct_absorption_percent": 4.8}, "ground_state": {"method": "r²SCAN+rVV10", "program": "dft", "energy_above_hull_meV_per_atom": 29, "magnetic_order": "none"}, "notes_on_the_results": {"notes": ["Every transition is moved up by 0.88 eV, which makes the least direct gap 2.86 eV, as in HSE06. The band gap in HSE06 is 2.31 eV, and without phonons nothing is absorbed between the two.", "The transition across r²SCAN+rVV10's least direct gap, at a point near k = (0.01, 0, 0.19), is allowed: its Kane energy 2|p|²/m is 1.47 eV, as a mean over polarisations. Another strong transition lies only 0.09 eV higher, and isn't counted.", "Some polarisation reaches 1 per μm at 2.86 eV, and at 3.42 eV all of them do, a spread of 0.56 eV. The first polarisation lies along b and the last along c, 90° apart.", "Up to 10 eV, the mean ε₂, smoothed by 0.1 eV, has 5 peaks, of which the lowest in energy and the most prominent are 6.4 at 3.3 eV, 5.6 at 5.6 eV, 4.2 at 6.7 eV and 4.7 at 8.2 eV.", "The mean index rises by 0.2427 from 656 to 486 nm, for an Abbe number of 6.2, which doesn't count, since with phonons the crystal would absorb some of that light across its indirect gap.", "Sunlight (AM1.5G) offers 8.8 mA/cm² above the band gap of 2.31 eV, of which a film 500 nm thick on a mirror, with no reflection at its front, absorbs 2.7 by direct transitions. With only the radiative loss of a perfect absorber with that gap, a film's efficiency would be 4.8%. With so indirect a gap a real film also absorbs with a phonon's help, as silicon does, and could be far more efficient.", "Spin–orbit coupling, which is left out, narrows the least direct gap by 0.12 eV, and may move the onsets by as much."]}, "run_times": {"this_property": ["HSE06 single point with band energies (6 atoms, 75 k-points, bands at 5 k-points): 18 s on 16 vCPUs (Intel Xeon).", "r²SCAN+rVV10 single point with independent-particle optics (6 atoms, 120 k-points, 60-point k-mesh for the optics, 69 bands, k·p interpolation between the k-points): 34 s on 4 vCPUs (Intel Xeon).", "r²SCAN+rVV10 single point with independent-particle optics (6 atoms, 120 k-points, 1 k-point for the optics, 12 empty bands): 21 s on 4 vCPUs (Intel Xeon).", "Together these used 8.5 vCPU-minutes."]}}